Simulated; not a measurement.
{"fragment": "PO", "formula": "PO", "face": "NiSi₂(111)", "about": "Part of a survey of atoms and small clusters of C, B, Si and P, some with N or O, which a precursor or co-reactant might leave in the thermal atomic layer deposition of NiSi2 on itself. The slab was cut from the crystal at rev-vdW-DF2's lattice (a = 5.437 Å), and is 10.9 Å thick, with its lowest 50% of atoms held and Si outermost. In rev-vdW-DF2 it had the lowest surface energy of 18 endings of 9 low-index faces that aren't polar, each in its smallest cell, at chemical potentials midway between those of the film's equilibria with its two neighbouring solids. In rev-vdW-DF2's tests of this slab with Cl, CO and an adatom, a finer k-mesh than the energies' moved an energy of adsorption by up to 0.02 eV (2.5%), a wider cell (where the site was the same) by 0.009 eV (1.1%), and more held layers by 0.01 eV (1.2%), where the percentages are of those energies' mean size.", "method": "Plane-wave PAW DFT. rev-vdW-DF2 made the structures and vibrations, from starts that learned potentials proposed, and r²SCAN+rVV10, optB88-vdW and RPBE are single points on those structures. optB88-vdW is close kin to rev-vdW-DF2, so their agreement shows little, and RPBE has no dispersion, so it binds large fragments too weakly. A star marks what is adsorbed. Each fragment is alone in its cell on a clean face, where a film that grows is crowded and rough. Energies are electronic, with no zero-point energy unless they say so. The slab is Ni36Si72, with its lowest 54 atoms held, in a cell of 1.15 nm² by 25 Å, with a dipole correction. Its k-mesh is 2×2 shifted for structures and 3×3 shifted for energies, which are extrapolated from a Gaussian smearing of 0.2 eV. Each energy had a search for lower electronic states. rev-vdW-DF2's also tested for a magnet, and the other methods have spin only where it found one. Free molecules and solids were relaxed in rev-vdW-DF2 too, in cells and meshes of their own, and each method has one cutoff for them and the slab. Atoms count as bonded within 1.22 times the sum of their covalent radii plus 0.1 Å, and hollows of different stacking aren't told apart. Wavenumbers are with the slab held still, so by the reduced mass the stretch of a bond to one of its atoms is too low, by up to about half where that atom is much the lighter.", "search": "The learned potential PET-MAD relaxed 40 starts, which were made by docking it at random sites. It then tried 16 changes to the lowest. Another learned potential relaxed 48 more starts. DFT relaxed 2 of the proposed structures.", "known_errors": ["Against 9 binding energies of H, O and small molecules on Ru, Rh and Ir, derived from measurements, the mean absolute error was 0.33 eV (29% of the mean size) in rev-vdW-DF2, 0.49 (43%) in r²SCAN+rVV10, 0.33 (29%) in optB88-vdW and 0.29 (25%) in RPBE. In rev-vdW-DF2, all of them were too strong. RPBE's error is mostly that of NH₃ and two alkanes, which it binds too weakly or not at all. In rev-vdW-DF2, 7 differences between them of over 0.2 eV (0.61 on average) were 25% off, and 100% had the right sign. So rev-vdW-DF2 missed our pass mark (0.2 eV and 25%, with differences under 50% off and 85% right in sign). Trends between faces are barely tested. No measured case had a halogen, a precursor or a large ligand, or was on Mo or a compound.", "No measured case had B, Si, P, a bare cluster or a C–C scission, and the error in an energy of formation grows with each atom.", "A random 75 early fragments were searched again, about three times as hard and from another seed. In rev-vdW-DF2 that found a state over 0.1 eV lower (3% of a mean formation energy) in 6 of them, by at most 0.8 eV. The larger ones among them had had about 50 to 65 starts on PET-MAD, where later ones have 112."], "formation_energy_eV": {"reaction": "H2O(g) + PH3(g) → PO* + 2.5 H2(g)", "rev-vdW-DF2": -1.09, "r²SCAN+rVV10": -1.07, "optB88-vdW": -1.16, "RPBE": -0.5, "range": "0.66 eV, 69% of their mean size (0.09 eV without RPBE)", "signs": "agree"}, "in_rev-vdW-DF2": {"bonded": "O to 1 Si; P to 1 Ni and 3 Si", "bonds_to_the_slab_Å": {"O1–Si(s)": [1.72], "P2–Ni(s)": [2.34], "P2–Si(s)": [2.47, 2.47, 2.79]}, "own_bonds_Å": {"O1–P2": 1.69}, "bader_charge_e": -1.07, "bader_charges_e": {"O1": -1.5, "P2": 0.43}, "work_function_eV": {"clean": 4.74, "with_it": 4.89}, "d_band_centre_of_the_bonded_atoms_when_clean_eV": -2.67, "largest_move_of_a_slab_atom_Å": 0.18, "poses_and_their_eV_above_it_on_the_structures_mesh": [["O to 1 Si; P to 1 Ni and 3 Si", 0.0], ["O to 1 Si; P to 2 Si", 0.42]], "structure_Å": "O1 0.00 0.00 1.58; P2 -1.46 0.84 1.43; Si(s) 0.63 -0.37 0.03; Ni(s) -1.29 0.74 -0.90; Si(s) -1.23 2.89 0.08; Si(s) -3.12 -0.39 0.08"}, "run_times": ["a search for a fragment's poses with the learned potential PET-MAD (110 atoms): 163 s on 16 vCPUs (AMD EPYC).", "relaxations with a learned potential, and not DFT (110 atoms): 7 s on one shared H100.", "rev-vdW-DF2 relaxation of a slab, 3 runs (108 to 110 atoms): 33 to 126 s each on 16 vCPUs (AMD EPYC).", "rev-vdW-DF2 single point on a slab, with a search for lower electronic states, 3 runs (108 to 110 atoms): 17 to 341 s each on 16 vCPUs (AMD EPYC).", "r²SCAN+rVV10 single point on a slab, with a search for lower electronic states, 2 runs (108 to 110 atoms): 141 to 160 s each on 16 vCPUs (AMD EPYC).", "optB88-vdW single point on a slab, with a search for lower electronic states, 2 runs (108 to 110 atoms): 29 to 113 s each on 16 vCPUs (AMD EPYC, Intel Xeon).", "RPBE single point on a slab, with a search for lower electronic states, 2 runs (108 to 110 atoms): 36 to 43 s each on 16 vCPUs (AMD EPYC).", "rev-vdW-DF2 force constants of an adsorbate by finite differences in the DFT code (110 atoms): 217 s on 16 vCPUs (AMD EPYC)."]}